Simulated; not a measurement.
{"formula": "CsClF2", "space_group": "Pnnm", "property": "electric field gradients and quadrupole couplings", "method": {"name": "r²SCAN", "program": "dft", "known_error": "In our tests on 74 crystals, 83 quadrupole couplings of various elements lay typically 10% from the measured ones, and within 25% four times in five, though small ones can be far off."}, "notes": ["The gradients are for atoms at rest. Vzz is the tensor's principal value of largest size. A coupling is the size of eQVzz/h, for the isotope's tabulated quadrupole moment Q (Stone, IAEA, INDC(NDS)-0833, 2021).", "The remaining notes are on the crystal's structure and ground state.", "The gap of a halide in r²SCAN is typically 25 to 35% too narrow, by our tests."], "structure": {"cell": {"a": 5.541, "b": 7.644, "c": 4.983}, "sites": [["Cs", "2a", 0, 0, 0], ["Cl", "2c", 0, 0.5, 0], ["F", "4g", 0.2635, 0.3472, 0]], "relaxed_in": "r²SCAN", "starting_structure": "a calculated one from the Alexandria database"}, "values": {"sites": {"Cs": {"Vzz_1e21_V_per_m2": 6.37, "asymmetry": 0.38, "isotope": "133Cs", "quadrupole_coupling_size_MHz": 0.528, "highest_NQR_line_MHz": 0.112}, "Cl": {"Vzz_1e21_V_per_m2": 70.9, "asymmetry": 0.0, "Vzz_axis": "towards a neighbouring F", "isotope": "35Cl", "quadrupole_coupling_size_MHz": 140, "highest_NQR_line_MHz": 70.0}, "F": {"Vzz_1e21_V_per_m2": 22.6, "asymmetry": 0.0}}}, "ground_state": {"method": "r²SCAN", "program": "dft", "energy_above_hull_meV_per_atom": 17, "magnetic_order": "none"}, "notes_on_the_results": {"notes": ["Among the atoms of Cl, Vzz lies along 2 different directions.", "By Löwdin's projections, Cl's p orbital along the axis of Vzz holds 0.80 electrons, and the two across it 1.94 each on average. These counts move charge from anions to cations, so they compare only between sites with like neighbours, and to about 0.03 electron. In our tests such counts followed large changes of a gradient, but not always those of about 10%.", "The remaining notes are on the crystal's structure and ground state.", "The crystal's relaxation began in space group P2_1/c with 8 atoms in the primitive cell, and ended within 0.03 Å of the higher symmetry of space group Pnnm.", "The crystal lies 17 meV per atom above another structure of this formula, one from Alexandria in space group R-3m."]}, "run_times": {"this_property": ["r²SCAN single point with electric field gradients (8 atoms, 180 k-points): 18 s on 4 vCPUs (Intel Xeon).", "r²SCAN single point (8 atoms, 180 k-points): 21 s on 4 vCPUs (Intel Xeon).", "Together these used 2.6 vCPU-minutes."]}}